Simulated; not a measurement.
{"series": "The ions of Ni(CO)ₙ(PH3), in the gas", "what_changes": "the number of CO ligands, n", "about": "These values are gathered from the members' own records, and the series may have further members that aren't given here. A pair of members is compared in the methods that have both. The methods disagree on it if two put it in opposite orders, each by more than any stated margin, and it's otherwise too close to tell if one is within that margin. Signs are counted likewise. A percentage is null where the mean size is within the margin. Agreement between methods doesn't show that they're right.", "quantities": [{"quantity": "the vertical ionisation energy, in eV", "methods_and_checks": ["Single points in PySCF, in a triple-zeta basis with diffuse functions (quadruple zeta for CCSD(T)), on ωB97X-D3(BJ) structures, with a shared spin–orbit shift and, unless the value is vertical, zero-point energy. A member may never have been made. The check that follows covers only the members that are marked as within it. On 24 measured vertical ionisation energies of transition metals' compounds (d⁰ and d¹⁰ halides and oxides, metallocenes and two carbonyls), ωB97M-V is off by a mean of 0.22 eV (2.3%), which passes the limit of 5% that was set beforehand, as do its trends."]}, {"quantity": "the adiabatic ionisation energy, in eV", "methods_and_checks": ["Single points in PySCF, in a triple-zeta basis with diffuse functions (quadruple zeta for CCSD(T)), on ωB97X-D3(BJ) structures, with a shared spin–orbit shift and, unless the value is vertical, zero-point energy. A member may never have been made. Each ion has the lowest form that any start reached. Other isomers weren't searched for, and may lie lower. The check that follows covers only the members that are marked as within it. On 23 measured adiabatic ionisation energies of transition metals' compounds (small oxides, carbonyls, Cp compounds and three monofluorides), ωB97M-V is off by a mean of 0.22 eV (2.9%), which passes the limit of 5% that was set beforehand, as do its trends."], "agreement": {"margin": 0.05, "all methods": {"on_each_pair's_order": {"agree": 6, "disagree": 0}}, "PBE0-D3(BJ) against ωB97M-V": {"on_each_pair's_order": {"agree": 6, "disagree": 0}, "mean_difference": 0.175, "mean_absolute_difference_as_percent_of_the_mean_size": 2.6}, "r²SCAN-D4 against ωB97M-V": {"on_each_pair's_order": {"agree": 6, "disagree": 0}, "mean_difference": 0.855, "mean_absolute_difference_as_percent_of_the_mean_size": 12.9}, "B2GP-PLYP-D3(BJ) against ωB97M-V": {"on_each_pair's_order": {"agree": 6, "disagree": 0}, "mean_difference": 1.8, "mean_absolute_difference_as_percent_of_the_mean_size": 27.3}, "CCSD(T) against ωB97M-V": {"on_each_pair's_order": {"agree": 6, "disagree": 0}, "mean_absolute_difference_as_percent_of_the_mean_size": 10.1}}}, {"quantity": "the adiabatic electron affinity, in eV"}, {"quantity": "the peak of the total cross section for ionisation by electrons, in Å²", "methods_and_checks": ["The binary-encounter-Bethe (BEB) model, on PySCF's Hartree–Fock orbitals with its threshold moved to DFT's ionisation energy, or on G₀W₀'s levels from ωB97X-D3(BJ). Both have core potentials beyond Ne. On 1 measured peak cross section of a transition metal's compound, BEB on Hartree–Fock's levels is off by 0.30 Å² (2.0%), but that is too few to judge."], "agreement": {"BEB on G₀W₀'s levels against BEB on Hartree–Fock's levels": {"on_each_pair's_order": {"agree": 6, "disagree": 0}, "mean_difference": 2.54, "mean_absolute_difference_as_percent_of_the_mean_size": 21.2}}}, {"quantity": "the mean static electronic polarisability, in Å³", "methods_and_checks": ["ωB97M-V without its VV10 term, in PySCF, with all electrons in x2c-TZVPPall and diffuse functions. The polarisability is the electronic part alone, from the dipole in small static fields. The check that follows covers only the members that are marked as within it. On 16 measured polarisabilities (of hydrides, halides, three metallocenes and OsO4), ωB97M-V is off by a mean of 0.31 Å³ (3.6%), which passes the limit of 6% that was set beforehand, as do its trends."]}]}